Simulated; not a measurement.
{"formula": "ZrW2O8", "space_group": "P2_13", "property": "relaxed structure and ground state", "method": {"name": "RPBE", "program": "dft", "in_general": "The crystal is relaxed with density functional theory in a plane-wave PAW code, using RPBE, a GGA functional, with spin. DFT starts from a learned potential's guess (PET-MAD or PET-OMat) where that lies near the starting structure, and from the starting structure too where the guess goes far. A few collinear magnetic orders are tried wherever a moment survives, and the relaxation keeps the starting symmetry unless such an order lowers it. All this is at 0 K, for perfectly ordered crystals, without zero-point energy, spin–orbit coupling, a Hubbard U or long-range dispersion forces."}, "structure": {"cell": {"a": 9.363}, "sites": [["Zr", "4a", 0.2498, 0.2498, 0.2498], ["W", "4a", 0.5895, 0.5895, 0.5895], ["W", "4a", 0.8568, 0.8568, 0.8568], ["O", "4a", 0.4833, 0.4833, 0.4833], ["O", "4a", 0.7493, 0.7493, 0.7493], ["O", "12b", 0.0421, 0.8128, 0.8216], ["O", "12b", 0.0435, 0.3022, 0.1833]], "relaxed_in": "RPBE", "starting_structure": "a measured one from the Crystallography Open Database", "before_relaxation": {"space_group": "P2_13", "cell": {"a": 9.155}, "sites": [["Zr", "4a", 0.2515, 0.2515, 0.2515], ["W", "4a", 0.5913, 0.5913, 0.5913], ["W", "4a", 0.8509, 0.8509, 0.8509], ["O", "4a", 0.4833, 0.4833, 0.4833], ["O", "4a", 0.7414, 0.7414, 0.7414], ["O", "12b", 0.0381, 0.8058, 0.82], ["O", "12b", 0.0427, 0.3026, 0.1883]]}}, "values": {"volume_Å3_per_atom": 18.66, "density_g_per_cm3": 4.75, "formation_energy_eV_per_atom": -2.423, "band_gap_eV": 3.69, "least_direct_gap_eV": 3.76, "magnetic_order": "none"}, "measured": ["Measured at an unlisted temperature: a = 9.155 Å (Acta Crystallographica C 51, 2210, 1995; COD 1000396). The relaxed volume is 7.0% larger. In the measured cell, the relaxed fractional coordinates put every atom within 0.13 Å of its measured place."], "notes_on_the_results": {"notes": ["Relaxed ZrW₂O₈: space group P2_13, 44 atoms in the primitive cell, 18.66 Å³ per atom, 4.75 g/cm³", "Neighbours: Zr has 6 O (3 at 2.09 and 3 at 2.14 Å) [ZrO₆ octahedron, angles 87 to 93°]. W1 and W2 have 4 O at 1.72 to 1.83 Å [WO₄, with angles of 102, 108, 110 and 116°]. O1 and O2 have 1 W at 1.72 to 1.74 Å. O3 and O4 have 1 W at 1.81 to 1.83 Å and 1 Zr at 2.09 to 2.14 Å (W–O–Zr 155 to 172°). The shortest Zr–W distance is 3.82 Å.", "Formation energy: −2.423 eV per atom, from hcp Zr (space group P6_3/mmc), bcc W (space group Im-3m) and O₂ molecules.", "Magnetism: no moments survive from a start with parallel spins.", "Band gap (RPBE): 3.69 eV, indirect, from R to a point near k = (0.43, 0, 0). The least direct gap is 3.76 eV, at a point near k = (0.43, 0, 0). Here k is in the reciprocal axes of the conventional cell."]}, "run_times": {"this_calculation": ["The learned potential PET-MAD, first guess at the structure, which DFT may not use (44 atoms): 13 s on 4 vCPUs (Intel Xeon).", "RPBE single point, 2 runs (44 atoms): 35 s (54 k-points) and 38 s (3×3×3 k-mesh, spin-polarised) on 4 vCPUs (AMD EPYC).", "RPBE relaxation (44 atoms, 3×3×3 k-mesh, 7 steps): 23 s on 16 vCPUs (AMD EPYC).", "RPBE single point with band energies, 3 runs (44 atoms, 3×3×3 k-mesh): from 21 s (bands at 23 k-points) to 62 s (bands at 32 k-points) on 16 vCPUs (AMD EPYC), summing to 1.8 min.", "Together these used 41 vCPU-minutes."]}}